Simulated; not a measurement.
{"formula": "BiSbTe3", "space_group": "R3m", "property": "refractive index and optical absorption", "method": {"name": "r²SCAN with spin–orbit coupling, by independent particles, with the shift that would give HSE06's gap without the coupling, and without excitons, local fields or phonons", "program": "dft"}, "notes": ["Optical spectrum by independent particles, in the DFT code with r²SCAN and spin–orbit coupling, on the structure that r²SCAN+rVV10 relaxed, without excitons, local fields or phonons. Each transition is smeared by 0.1 eV, which limits how well an onset is placed.", "The remaining notes are on the crystal's structure and ground state.", "Without spin–orbit coupling, the gap in r²SCAN+rVV10 of a compound of Pb, Bi or Po can be far wider than the real one, as it is in PbTe and Bi₂Te₃.", "With spin–orbit coupling a gap in r²SCAN+rVV10 is usually too narrow, so it needn't be nearer the real one than the gap without."], "caution": "Some of these results are doubtful; see the notes after them.", "structure": {"cell": {"a": 4.338, "c": 31.257}, "sites": [["Bi", "3a", 0, 0, 0], ["Sb", "3a", 0, 0, 0.2046], ["Te", "3a", 0, 0, 0.3893], ["Te", "3a", 0, 0, 0.6006], ["Te", "3a", 0, 0, 0.8181]], "relaxed_in": "r²SCAN+rVV10", "starting_structure": "a calculated one from the Materials Project"}, "values": {"refractive_index_at_589_nm": null, "onset_of_direct_absorption_at_1_per_μm_eV": null}, "ground_state": {"method": "r²SCAN+rVV10", "program": "dft", "energy_above_hull_meV_per_atom": 2, "magnetic_order": "none"}, "notes_on_the_results": {"notes": ["Since the unshifted direct gap with the coupling is so narrow, none of the figures in these notes is given as a value.", "Every transition is moved up by 0.14 eV, which without the coupling would make the least direct gap 0.64 eV, as in HSE06. The coupling narrows r²SCAN's least direct gap by 0.42 eV, to 0.09 eV, which the shift makes 0.23 eV. It narrows r²SCAN's band gap by 0.47 eV, and the same change turns the 0.64 eV in HSE06 into 0.17 eV.", "Averaged over polarisations, absorption reaches 1 per μm (10⁴ cm⁻¹) at 0.23 eV, which is 0.05 eV above the band gap of 0.17 eV, and 10 per μm at 0.83 eV. At 589 nm (2.10 eV) it is 101 per μm.", "Some polarisation reaches 1 per μm at 0.23 eV, and at 0.31 eV all of them do, a spread of 0.09 eV. By axis, it is first reached at 0.23 eV across c and 0.31 eV along c.", "Up to 7 eV, the mean ε₂ has a peak of 50 at 1.8 eV.", "With the ions held, the mean permittivity is 49.28 in the static limit, for a long-wave index of 7.02 and a birefringence of 1.678. At 589 nm the mean refractive index is 4.65 (4.34 across c and 5.23 along c), with a birefringence of 0.892. That photon's energy lies above the direct gap, so the index there is the real part of a complex one, and can change fast with the wavelength. The mean index doesn't rise from 656 nm to 486, where it is 5.30 and 3.30, so it has no Abbe number.", "Sunlight (AM1.5G) offers 69.0 mA/cm² above the band gap of 0.17 eV, of which a film 500 nm thick on a mirror, with no reflection at its front, absorbs 68.9. With only the radiative loss of a perfect absorber with that gap, the film's efficiency would be 0.9%.", "Without the coupling, by the same functional and shift, absorption would reach 1 per μm at 0.81 eV, which is 0.17 eV above its band gap of 0.64 eV; at 589 nm the absorption would be 114 per μm and the index 6.55; the film's efficiency would be 18.8%.", "Local fields would lower the index and the absorption most for light polarised perpendicular to its layers. The shift exceeds the unshifted direct gap with the coupling, so the strength of the absorption near the edge is uncertain. The coupling could be strong enough here to have inverted the bands, which this crystal's symmetry wouldn't show. If it has, this isn't an ordinary insulator's spectrum. With the coupling the unshifted direct gap is under 0.15 eV. In this sum one k-point at so narrow a gap stands for its whole cell of the mesh, or is missed, so the absorption near the edge and the permittivity can be out several times over."], "on_the_method": {"known_error": "Our tests don't cover a spectrum that fails its checks."}}, "run_times": {"this_property": ["r²SCAN single point, 2 runs (5 atoms): 4 s (64 k-points) and 10 s (338 k-points) on 4 vCPUs (AMD EPYC).", "r²SCAN single point with band energies, 3 runs (5 atoms, 144 k-points): from 7 s (bands at 14 k-points) to 13 s (bands at 88 k-points) on 4 vCPUs (AMD EPYC), summing to 27 s.", "HSE06 single point with band energies (5 atoms, 100 k-points, bands at 9 k-points): 97 s on 16 vCPUs (AMD EPYC).", "r²SCAN+SOC single point with band energies (5 atoms, 100 k-points, with a search for the band edges): 42 s on 16 vCPUs (AMD EPYC).", "r²SCAN+SOC ground state and band symmetries (5 atoms, 6×6×6 k-mesh): 12 s on 16 vCPUs (AMD EPYC).", "r²SCAN+SOC single point with independent-particle optics (5 atoms, 392 k-points, 3,136-point k-mesh for the optics, 60 empty bands): 11 min on 16 vCPUs (AMD EPYC).", "r²SCAN single point with independent-particle optics (5 atoms, 392 k-points, 3,136-point k-mesh for the optics, 30 empty bands): 33 s on 16 vCPUs (AMD EPYC).", "r²SCAN single point with independent-particle optics (5 atoms, 242 k-points, 30 empty bands): 3.8 min on 4 vCPUs (AMD EPYC).", "Together these used 3.9 vCPU-hours."]}}